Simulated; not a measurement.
{"formula": "FeTiF6", "space_group": "C2", "property": "Bader charges", "method": {"name": "r²SCAN+U (U = 2.5 eV on Fe and 1.4 eV on Ti), with Bader's analysis of the density", "program": "our DFT code", "known_error": "In our tests on over 100 crystals, our DFT code's and VASP's mean charges of an element differed by 0.01 e in the median, and by about 0.3 e at most, in perchlorates, where our DFT code's match a calculation with all the electrons."}, "notes": ["A Bader charge is not an oxidation state: in a salt it's usually smaller, and in an alloy it also counts how the atoms share the space.", "Our own script averages the atoms' charges, and gives any maximum of the density on a bond between two like atoms of a non-metal or metalloid to those atoms.", "The remaining notes are on the crystal's structure and ground state.", "In our tests on five chlorides and bromides, the gap in r²SCAN with a U was up to 1.5 eV too narrow. We have tested no fluoride, whose gap may be several eV too narrow.", "r²SCAN+U can choose the wrong magnetic order, or give one to a crystal that really has none.", "With a U, an order of the d orbitals can distort a crystal far more than it really does."], "caution": "The crystal's structure or ground state is in some doubt; see the notes after the results.", "structure": {"cell": {"a": 4.969, "b": 8.768, "c": 9.358, "beta": 90.26}, "sites": [["Fe", "2a", 0, 0, 0], ["Fe", "2b", 0, 0.3401, 0.5], ["Ti", "4c", 0.008, 0.6717, 0.2507], ["F", "4c", 0.1211, 0.5123, 0.6328], ["F", "4c", 0.1411, 0.8278, 0.135], ["F", "4c", 0.1641, 0.8128, 0.6327], ["F", "4c", 0.1836, 0.1828, 0.6314], ["F", "4c", 0.1865, 0.5256, 0.1341], ["F", "4c", 0.2062, 0.1552, 0.1328]], "relaxed_in": "r²SCAN+U (U = 2.5 eV on Fe and 1.4 eV on Ti)", "starting_structure": "a calculated one from the Alexandria database"}, "values": {"mean_charges_e": {"Fe": 1.67, "Ti": 2.6, "F": -0.71}, "mean_basin_volumes_Å3": {"Fe": 9.7, "Ti": 6.5, "F": 14.2}}, "ground_state": {"method": "r²SCAN+U", "program": "our DFT code", "energy_above_hull_meV_per_atom": 9, "magnetic_order": "antiferromagnetic"}, "notes_on_the_results": {"notes": ["The remaining notes are on the crystal's structure and ground state.", "The crystal's relaxation began in space group P-31c with 16 atoms in the primitive cell, and didn't keep that symmetry.", "The crystal lies 9 meV per atom above another structure of this formula, one from our own calculations in space group P-1."]}, "run_times": {"this_property": ["Our DFT code, r²SCAN+U single point with Bader charges (32 atoms, 120 k-points, spin-polarised): 2.9 min on 16 vCPUs (AMD EPYC)."]}}